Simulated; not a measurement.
{"material": "P6₃/mmc Ru(10-10) on Im-3m K(110)", "family": "joints between two conductors", "design": {"substrate": "K", "film": "Ru", "fit": 1}, "method": "One abrupt interface between two stoichiometric slabs in vacuum, at 0 K, with the film strained to the substrate. Indices are on the axes of each space group's standard setting. Each crystal was relaxed beforehand in r²SCAN+rVV10 in VASP. The learned potential PET-MAD ranked its faces and endings, and with D3 chose the arrangement, and but for magnetic metals and some other magnets set the film's thinning and inner displacements and each slab's far face, which DFT holds as they are. r²SCAN+rVV10 in our DFT code (PAW, 480 eV, dipole correction) relaxed up to 6 Å on each side of the interface, and the same atoms of each slab alone, for up to three pairs of endings. The values are those of the pair with the highest work of separation less the cost of its two cuts, which is the potential's less what the bare slabs gain in DFT.", "check_against_measurements": {"summary": "The works were compared with published values for 30 pairs. The 6 pairs of solid elements, whose values rest on estimated surface energies, were 0.27 J/m² off (root mean square), but the 24 of a metal on a carbide, nitride or boride, mostly measured as liquid drops and then raised by 28% (the median by which the solid metals' calculated surface energies exceed their liquids' measured surface tensions), were 1.3 J/m² too high on average, and their differences hardly beat predicting none (1.15 against 1.26 J/m²). The work functions of 41 faces, nearly all of elements, were 0.31 eV off, and 0.11 eV too low on average. Works between other compounds, and the distance, are unchecked. About a fifth of the library was added after this comparison: most of its magnets, ordered alloys and semimetals, every crystal of over 24 atoms, and those with Pr, Nd or a noble gas.", "properties": {"work of separation": {"bar": "missed, with an error in a change of 1.18 J/m², against a bar of 0.45 and 1.44 for predicting no change", "least_change_taken_as_resolved": "1.45 J/m²"}, "contact potential": {"bar": "missed, with an error in a change of 0.41 eV, against a bar of 0.30 and 0.82 for predicting no change", "least_change_taken_as_resolved": "0.45 eV"}}}, "warnings": ["Nothing tests how far the two crystals would react in time, or whether this interface could be grown. Other faces, endings or oxygen contents can give very different values."], "caution": "Some of these results are doubtful; see the notes after them.", "substrate": {"formula": "K", "space_group": "Im-3m", "lattice_lengths_A": [5.304, 5.304, 5.304], "face": "(110)", "cells_in_the_ending": 1, "outer_planes_before_relaxing": "K, K at 3.8 Å", "bare_work_function_eV": 2.42}, "film": {"formula": "Ru", "space_group": "P6_3/mmc", "lattice_lengths_A": [2.699, 2.699, 4.267], "face": "(10-10)", "cells_in_the_ending": 1, "outer_planes_before_relaxing": "Ru, Ru at 0.8 Å, Ru at 2.3 Å", "note": "The lattice lengths are the unstrained crystal's, and the bare levels the strained film's.", "bare_work_function_eV": 4.87}, "fit": "7 cells of Ru(10-10) on 4 of K(110), with [1-21-6] along [1-13], in 79.6 Å² and 86 atoms; the film is strained by +0.4% and −1.7% in the plane and +0.5% along its normal", "values": {"work_of_separation_J_per_m2": 1.35, "shortest_distance_across_A": 3.31, "contact_potential_eV": 2.45}, "standard_errors": {}, "definitions": {"work_of_separation_J_per_m2": "The energy to part the interface into two relaxed slabs, with the film still strained.", "shortest_distance_across_A": "The shortest distance between an atom of the substrate and one of the film.", "contact_potential_eV": "The film's work function less the substrate's, on the bare faces that join."}, "search": ["the learned potential PET-MAD, with D3's dispersion, relaxed 32 placings, and has a work of separation of 1.36 J/m² for this one", "Ru ends, before relaxing and in one cell of its face, in Ru, Ru at 0.8 Å, Ru at 2.3 Å"], "other_endings": [], "bonding": "shortest distance across 3.31 Å (Ru–K, the film's atom first); contacts within 1.17 times their covalent radii and 0.7 Å of both atoms' shortest: Ru–K 22.6 per nm² at 3.31–3.74 Å", "structure": {"cell_A": [[1.531, 8.661, 0.0], [-9.187, 0.0, 0.0], [0.0, 0.0, 38.4]], "symbols": "K K K K K K K K K K K K K K K K Ru Ru Ru Ru Ru Ru Ru Ru Ru Ru Ru Ru Ru Ru Ru Ru Ru Ru Ru Ru Ru Ru Ru Ru Ru Ru Ru Ru Ru Ru Ru Ru Ru Ru Ru Ru Ru Ru Ru Ru Ru Ru Ru Ru Ru Ru Ru Ru Ru Ru Ru Ru Ru Ru Ru Ru Ru Ru Ru Ru Ru Ru Ru Ru Ru Ru Ru Ru Ru Ru", "substrate_atoms": 16, "positions_from_the_learned_potential_A": [[-3.06, 2.16, 7.19], [-4.59, 0.0, 10.93], [-3.14, 2.39, 14.71], [-4.67, 7.64, 18.77], [-4.59, 6.49, 7.19], [-6.12, 4.33, 10.93], [-4.78, 6.59, 14.54], [-5.42, 3.31, 18.74], [-7.65, 2.16, 7.19], [1.53, 8.66, 10.93], [-7.77, 2.29, 14.75], [-1.22, 1.08, 18.73], [0.0, 6.49, 7.19], [-1.53, 4.33, 10.93], [-0.16, 6.68, 14.57], [-0.48, 5.39, 18.74], [-3.35, 2.21, 31.21], [-1.6, 8.4, 30.53], [-2.14, 1.6, 29.01], [-0.39, 7.78, 28.23], [-3.35, 2.22, 26.65], [-1.6, 8.4, 25.88], [-2.14, 1.6, 24.31], [-0.4, 7.78, 23.54], [-3.35, 2.22, 21.98], [-1.61, 8.4, 21.27], [-5.75, 3.45, 31.21], [-5.53, 0.98, 30.53], [-4.55, 2.84, 29.01], [-4.33, 0.36, 28.23], [-5.75, 3.45, 26.65], [-5.54, 0.98, 25.88], [-4.55, 2.83, 24.31], [-4.33, 0.36, 23.54], [-5.75, 3.46, 22.0], [-5.53, 0.98, 21.29], [-3.78, 7.16, 31.21], [-3.57, 4.69, 30.53], [-2.58, 6.55, 29.01], [-2.36, 4.07, 28.23], [-3.79, 7.17, 26.65], [-3.57, 4.69, 25.88], [-2.58, 6.55, 24.3], [-2.37, 4.07, 23.54], [-3.78, 7.16, 21.99], [-3.55, 4.69, 21.28], [-8.16, 4.69, 31.21], [-7.94, 2.22, 30.53], [-6.95, 4.07, 29.01], [-6.74, 1.6, 28.23], [-8.16, 4.69, 26.65], [-7.94, 2.21, 25.88], [-6.96, 4.07, 24.31], [-6.74, 1.6, 23.54], [-8.16, 4.68, 21.98], [-7.94, 2.21, 21.27], [-6.19, 8.4, 31.21], [-5.97, 5.93, 30.53], [-4.99, 7.78, 29.01], [-4.77, 5.31, 28.23], [-6.19, 8.4, 26.65], [-5.97, 5.93, 25.88], [-4.99, 7.79, 24.3], [-4.77, 5.31, 23.54], [-6.19, 8.41, 21.98], [-5.99, 5.92, 21.28], [-1.38, 5.93, 31.21], [-1.16, 3.45, 30.53], [-0.17, 5.31, 29.01], [0.04, 2.84, 28.23], [-1.38, 5.93, 26.65], [-1.16, 3.45, 25.87], [-0.18, 5.31, 24.3], [0.05, 2.83, 23.54], [-1.38, 5.94, 21.99], [-1.17, 3.45, 21.29], [-0.94, 0.98, 31.21], [0.81, 7.17, 30.53], [-8.92, 0.36, 29.01], [-7.18, 6.55, 28.23], [-0.94, 0.98, 26.65], [0.81, 7.17, 25.88], [-8.93, 0.36, 24.3], [-7.18, 6.55, 23.54], [-0.94, 0.98, 22.0], [0.82, 7.17, 21.28]], "relaxed_positions_A": [[-3.06, 2.16, 7.19], [-4.59, 0.0, 10.93], [-3.16, 2.35, 14.68], [-4.66, 7.65, 18.72], [-4.59, 6.49, 7.19], [-6.12, 4.33, 10.93], [-4.76, 6.57, 14.55], [-5.44, 3.32, 18.71], [-7.65, 2.16, 7.19], [1.53, 8.66, 10.93], [-7.78, 2.29, 14.74], [-1.19, 1.07, 18.71], [0.0, 6.49, 7.19], [-1.53, 4.33, 10.93], [-0.14, 6.69, 14.57], [-0.49, 5.4, 18.71], [-3.35, 2.21, 31.23], [-1.6, 8.4, 30.55], [-2.14, 1.6, 29.02], [-0.4, 7.78, 28.25], [-3.35, 2.22, 26.66], [-1.6, 8.4, 25.89], [-2.14, 1.6, 24.3], [-0.4, 7.79, 23.56], [-3.35, 2.22, 21.98], [-1.61, 8.4, 21.27], [-5.75, 3.45, 31.23], [-5.53, 0.98, 30.55], [-4.55, 2.83, 29.02], [-4.33, 0.36, 28.25], [-5.75, 3.45, 26.66], [-5.54, 0.98, 25.89], [-4.55, 2.83, 24.3], [-4.33, 0.36, 23.56], [-5.75, 3.46, 22.01], [-5.53, 0.98, 21.3], [-3.78, 7.16, 31.23], [-3.57, 4.69, 30.55], [-2.58, 6.55, 29.02], [-2.36, 4.07, 28.25], [-3.79, 7.17, 26.66], [-3.57, 4.69, 25.89], [-2.58, 6.55, 24.31], [-2.37, 4.07, 23.56], [-3.79, 7.16, 22.0], [-3.55, 4.7, 21.27], [-8.16, 4.69, 31.23], [-7.94, 2.22, 30.55], [-6.96, 4.07, 29.02], [-6.74, 1.6, 28.25], [-8.16, 4.69, 26.66], [-7.94, 2.22, 25.89], [-6.96, 4.07, 24.31], [-6.74, 1.6, 23.56], [-8.17, 4.68, 21.98], [-7.94, 2.22, 21.26], [-6.19, 8.4, 31.23], [-5.97, 5.93, 30.55], [-4.99, 7.78, 29.02], [-4.77, 5.31, 28.25], [-6.19, 8.4, 26.66], [-5.97, 5.93, 25.89], [-4.99, 7.78, 24.3], [-4.77, 5.31, 23.56], [-6.19, 8.41, 21.98], [-5.99, 5.92, 21.29], [-1.38, 5.93, 31.23], [-1.16, 3.45, 30.55], [-0.17, 5.31, 29.02], [0.04, 2.83, 28.25], [-1.38, 5.93, 26.66], [-1.16, 3.45, 25.89], [-0.18, 5.31, 24.3], [0.05, 2.83, 23.56], [-1.37, 5.94, 22.0], [-1.17, 3.45, 21.3], [-0.94, 0.98, 31.23], [0.81, 7.17, 30.55], [-8.92, 0.36, 29.02], [-7.18, 6.55, 28.25], [-0.94, 0.98, 26.66], [0.81, 7.16, 25.89], [-8.93, 0.36, 24.31], [-7.18, 6.55, 23.56], [-0.94, 0.97, 22.01], [0.83, 7.17, 21.28]], "largest_force_eV_per_A": 0.032}, "notes_on_the_results": {"warnings": ["The joined cell has rearranged, moving an atom of K in K by 1.9 Å, and another search could end elsewhere."]}, "run_times": ["structure search with the learned potential PET-MAD and D3 (86 atoms): 115 s on 16 vCPUs (Intel Xeon).", "r²SCAN+rVV10 relaxation of a slab in our DFT code, 2 runs (70 to 86 atoms): 86 to 114 s each on 16 vCPUs (Intel Xeon).", "r²SCAN+rVV10 single point of a slab in our DFT code, 2 runs (70 to 86 atoms): 103 to 255 s each on 16 vCPUs (Intel Xeon).", "r²SCAN+rVV10 relaxation of a slab in our DFT code (16 atoms): 23 s on 16 vCPUs (AMD EPYC).", "r²SCAN+rVV10 single point of a slab in our DFT code (16 atoms): 36 s on 16 vCPUs (Intel Xeon)."]}